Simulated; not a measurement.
{"formula": "TiGeO4", "space_group": "Cmmm", "property": "point defect", "of": {"defect": "Nb on Ti's site"}, "method": {"name": "r²SCAN supercell at one k-point, searched from several starting structures in PBEsol, relaxed in VASP, given its energies by single points in our DFT code, corrected for its size, and set against HSE06's band edges", "program": "VASP 6.6.1 for the supercells' structures, with our DFT code for their energies, our DFT code for the band edges and the permittivity, and pydefect 0.10.1 for the correction", "known_error": "Twenty donors' levels were 0.15 eV from measured ones on average, but the seven deeper than 0.1 eV were 0.4 off and the worst 1.4; formation energies were 0.5 eV off for Schottky and Frenkel pairs, nearly all in halides, and a like calculation of neutral oxygen vacancies was 0.8 eV off. All those tests but the oxygen vacancies' had VASP's energies for the supercells, and not our DFT code's. The cells weren't relaxed again in our DFT code, which would usually change the energies only slightly. A capture's relaxation and emission peak are more sensitive to that."}, "notes": ["Charges from +1 to −1 were calculated, in a supercell of 78 atoms whose images lie 9.5 Å apart. There, at one mean-value k-point, away from Γ, VASP relaxed ten defect structures with PBEsol, and then, with r²SCAN, the best at each charge that the defect held. A relaxation stops, often at its first step in the second functional, once it is predicted to gain under 4 meV more in the first or 8 meV in the second, and that gain is counted. One that runs out of steps may have up to 50 meV left. The size correction (after Kumagai and Oba) uses a static permittivity of 23 to 109 by axis.", "Only the nearest neighbours are listed, so longer bonds may be left out. In such a compound of Ti, HSE06's gap may be too wide as well as too narrow, and the levels' depths err with it. The edges' error also passes into the formation energies of charged states, and of those with a shallow or localised carrier.", "The remaining notes are on the crystal's structure and ground state.", "The gap in r²SCAN is typically 20 to 30% too narrow, by our tests."], "caution": "Some of these results are doubtful; see the notes after them.", "values": {"host_band_gap_eV": 2.9, "stable_charges": [1, 0], "further_charges_may_be_stable": true, "transition_levels": [{"charges": "+1/0", "above_valence_band_eV": 2.73, "below_conduction_band_eV": 0.16, "kind": "electron localised at the defect"}], "formation_energy_with_fermi_level_at_valence_band_top_eV": {"+1": -2.46, "0": 0.28}, "formation_energy_with_fermi_level_in_mid_gap_eV": -1.01, "growth_for_these_energies": {"favours_the_defect": "most", "chemical_potentials_from_elements_at_0_K_eV": {"Nb": -3.29, "Ti": -4.53}, "in_equilibrium_with": ["the phases into which the crystal would decompose, in its place", "elemental Ge", "solid GeO₂ from the Materials Project", "solid TiO₂ from the Materials Project", "solid Nb₂O₅ from the Materials Project"]}, "unpaired_electrons": {"+1": 0, "0": 1}, "capture_of_a_carrier": {"charge_before": 0, "captures": "hole", "zero_phonon_line_eV": 2.73, "relaxation_energy_eV": 0.71, "mean_phonon_energy_meV": 77, "huang_rhys_factor": 9.1, "classical_barrier_to_nonradiative_capture_eV": 1.46, "emission_peak_if_radiative_eV": 2.03, "emission_width_at_300_K_eV": 0.58}}, "structure": {"cell": {"a": 6.384, "b": 6.42, "c": 2.894}, "sites": [["Ti", "2a", 0, 0, 0], ["Ge", "2c", 0.5, 0, 0.5], ["O", "4h", 0.2002, 0, 0.5], ["O", "4i", 0, 0.3098, 0]], "relaxed_in": "r²SCAN", "starting_structure": "a calculated one, made by putting other elements into a structure from the Materials Project or the Crystallography Open Database and relaxing it with the learned potential PET-OMat"}, "ground_state": {"method": "r²SCAN", "program": "our DFT code", "energy_above_hull_meV_per_atom": 15, "magnetic_order": "none"}, "notes_on_the_results": {"notes": ["Aligned by the mean electrostatic potential, HSE06's valence-band top lies 0.77 eV below r²SCAN's, and its conduction-band bottom 0.44 eV above r²SCAN's, whose gap is 1.68 eV with the supercell's settings. Unless it is said below, a deep level stays put while those edges move, so its depth changes by that edge's shift.", "The formation energies and levels are from single points in our DFT code with r²SCAN, at the same k-point, on the structures that VASP relaxed: the perfect cell's and the defect's at charges of +1, 0 and −1, and also as the trapped electron distorts it. The elements' energies are our DFT code's too, as the chemical potentials are. The structures, the spins, the orbitals that decide which states count and the relaxation that follows a capture are VASP's. So are r²SCAN's own gap and band edges above.", "At the level (+1/0) the electron is localised on and around one Nb (one with 6 O neighbours). Its energy is taken from the orbital that it fills, in the distorted cell with that orbital empty, since r²SCAN would spread it out, and moves with the conduction-band bottom from r²SCAN to HSE06. It isn't known whether the defect can turn negative, since no starting structure put a second electron into the first one's distortion.", "At a charge of +1, it has 6 O at 1.96 to 2.02 Å, where Ti had 6 O at 1.93 to 1.99 Å. At a charge of 0 the defect has the localised electron. 35% of its orbital is on one Nb, with 35% in all on two Ti nearby. The Nb's 6 bonds to O, of 1.96 to 2.02 Å, lengthen by between 0.00 and 0.06 Å.", "These energies put the crystal 15 meV per atom above its competing phases of other formulas, which is within the functional's error, so it is taken as level with them, which narrows the chemical potentials' range or fixes them.", "At a charge of 0 the defect can capture a hole from the valence-band top, which frees 2.73 eV. The atoms then move, by 1.3 amu^½ Å in mass-weighted distance, and give 0.71 eV to phonons, so the emission peaks at 2.03 eV. Of that relaxation, 0.33 eV is the correction for the cell's size, mostly for the ions' polarisation beyond it. The motion and its forces are only those within the cell. By the forces that set off that motion, the phonons' mean energy is 77 meV, and so the Huang–Rhys factor is 9.1. That makes the band 0.55 eV wide at half its height in the cold, and 0.58 eV at 300 K. The two states' parabolas cross 1.5 eV up, which is the classical barrier to capture without light. Any error in HSE06's gap passes into these energies. Stiff modes rule the phonons' mean energy, so the Huang–Rhys factor is a lower bound. This isn't the light of a transition within Nb's own d or f shells, which wasn't calculated. In our tests in GaN, this method's emission peaks were 0.15 to 0.9 eV too low.", "Where Nb has a partly filled d or f shell, its levels are less sure, since r²SCAN misplaces such a shell. At a charge of −1 the extra electrons spread widely from each of the search's usual starting structures that settled in PBEsol, whose conduction band lies too low. So four distorted starting structures were relaxed again at a k-point where that band lies 0.31 eV higher. None gave a settled structure with those electrons localised in the gap. A DX centre isn't ruled out.", "O₂ is taken as no richer than at 1000 K and 1 bar, and all else is at 0 K. With the Fermi level less than 2.46 eV above the valence-band top its energy is below zero, so it would form until it had pushed the Fermi level back."]}, "run_times": {"this_property": ["Our DFT code, r²SCAN single point, 6 runs: from 5 s (6 atoms, 144 k-points) to 94 s (78 atoms, 1 k-point, spin-polarised) on 4 vCPUs (Intel Xeon), summing to 5.2 min.", "Our DFT code, HSE06 single point with band energies (6 atoms, 200 k-points, bands at 1 k-point): 20 s on 16 vCPUs (Intel Xeon).", "Our DFT code, r²SCAN single point with band energies, 2 runs (6 atoms, 432 k-points): 5 s (bands at 4 k-points) and 16 s (bands at 23 k-points) on 4 vCPUs.", "Our DFT code, r²SCAN DFPT Γ-point phonons, permittivity and Born charges with their ground state (6 atoms, 252 k-points, further k-points of its own for the field's response): 43 s on 4 vCPUs (Intel Xeon 6975P-C).", "Our DFT code, r²SCAN DFPT Γ-point phonons with their ground state (6 atoms, 1,000 k-points): 91 s on 4 vCPUs (Intel Xeon Platinum 8488C).", "pydefect, finite-size charge corrections, 17 runs: 2 to 4 s each on 4 vCPUs, summing to 43 s.", "Its runs, timed or not, include those on the perfect crystal, and any on an element, but not those behind its hull of competing phases."]}}